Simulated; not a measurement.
{"formula": "Cu3Te2", "space_group": "P4mm", "property": "orbital make-up of the electronic states", "method": {"name": "r²SCAN, with Löwdin's projections of the states", "program": "our DFT code", "known_error": "In our tests on 61 crystals, our DFT code and VASP agreed within 0.05 eV on a centre and 1 point on a share nine times in ten, but another choice of orbitals often changes a share by 10 to 60% of itself, and typically moves a centre by 0.1 eV, or by 0.3 for an early metal's d and 0.7 for a metal's p."}, "notes": ["Our DFT code projects the states on free atoms' orbitals, made orthogonal by Löwdin's method, and our own script averages over energy, so counts and shares are approximate.", "A shell's centre is the mean energy of the middle 80% of its filled states, over all its element's atoms, and its marks are the means around their 10% and 90% points. Its count includes its share of the bonds, so a formally empty shell has one too.", "Energies are from the Fermi level, and states are counted down to −12 eV, or −17 for Te 5s and Te 5p. A shell may have gaps between its marks, so its centre is a mean and needn't be a level. Weight in a distant band can pull a mark far out, and the centre too.", "Densities of states are of both spins, and are converged to about 5%, except beside narrow peaks and in dips. Those at the Fermi level are averaged over about 0.1 eV, so beside a steep edge they take in its tail.", "The rest of the states lies in shells that aren't named, such as most elements' outer s, or in no orbital, as between the atoms. Most metals' empty p shells aren't projected on, so their neighbours' counts and shares take in part of that weight.", "These states are calculated without spin–orbit coupling, which would split Te 5p."], "values": {"filled_shells": {"Cu 3d": {"electrons_per_atom": 9.8, "centre_eV": -2.98, "lower_mark_eV": -4.3, "upper_mark_eV": -1.8}, "Te 5s": {"electrons_per_atom": 1.9, "centre_eV": -11.79, "lower_mark_eV": -12.8, "upper_mark_eV": -6.3}, "Te 5p": {"electrons_per_atom": 4.6, "centre_eV": -3.54, "lower_mark_eV": -6.2, "upper_mark_eV": -0.7}}, "states_at_the_fermi_level_per_eV_per_atom": 0.37, "mean_states_per_eV_per_atom_in_ranges_from_the_fermi_level": {"−1.5 to 0 eV": 0.59, "−0.3 to 0 eV": 0.41, "0 to 0.3 eV": 0.43, "0 to 1.5 eV": 0.17}, "shares_at_the_fermi_level_percent": {"Te 5p": 64, "Cu 3d": 29, "Te 5s": 1, "the rest": 6}, "states_at_the_fermi_level_per_eV_per_atom_of_its_element": {"Cu 3d": 0.17, "Te 5s": 0.011, "Te 5p": 0.59}}, "structure": {"cell": {"a": 4.049, "c": 5.98}, "sites": [["Cu", "1a", 0, 0, 0], ["Cu", "2c", 0.5, 0, 0.2784], ["Te", "1a", 0, 0, 0.5506], ["Te", "1b", 0.5, 0.5, 0.9834]], "relaxed_in": "r²SCAN", "starting_structure": "a calculated one from the Materials Project"}, "ground_state": {"method": "r²SCAN", "program": "our DFT code", "energy_above_hull_meV_per_atom": 39, "magnetic_order": "none"}, "notes_on_the_results": {"notes": ["Within 1.5 eV of the Fermi level the density of states, per eV and atom and averaged over about 0.1 eV, is highest (0.97) at −1.30 eV. Within 1.5 eV of the Fermi level it is lowest (0.033) at +0.75 eV.", "The remaining notes are on the crystal's structure and ground state.", "Another structure of this formula, one built by analogy with a form of Cu₃Se₂, in space group P-42_1m, lies 27 meV per atom below the crystal."]}, "run_times": {"this_property": ["Our DFT code, r²SCAN single point with density of states (5 atoms, 486 k-points, 2,816-point k-mesh for the density of states): 53 s on 4 vCPUs (Intel Xeon)."]}}